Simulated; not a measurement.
{"formula": "CeSCl", "space_group": "Pbca", "property": "band gap", "method": {"name": "HSE06, without phonons or spin–orbit coupling", "program": "dft", "known_error": "We have no test on such magnets, and in our tests on 44 magnetic insulators of 3d metals HSE06 missed the measured gap by 0.7 eV on average."}, "notes": ["The remaining notes are on the crystal's structure and ground state.", "r²SCAN leaves the 4f electron of trivalent Ce at the Fermi level, which can make an insulator a metal. A partly filled 4f shell has several states in r²SCAN, and a calculation can end in one that is up to 0.1 eV per atom above the lowest.", "r²SCAN+rVV10 can choose the wrong magnetic order, or give one to a crystal that really has none."], "caution": "The crystal's structure or ground state is in some doubt; see the notes after the results.", "values": {"band_gap_eV": 3.1, "gap_type": "direct", "valence_top_at": "Γ", "conduction_bottom_at": "Γ", "least_direct_gap_eV": 3.1}, "structure": {"cell": {"a": 6.849, "b": 13.474, "c": 6.967}, "sites": [["Ce", "8c", 0.2412, 0.0994, 0.0359], ["S", "8c", 0.0008, 0.0253, 0.7426], ["Cl", "8c", 0.1312, 0.7125, 0.3767]], "relaxed_in": "r²SCAN+rVV10", "starting_structure": "a calculated one from the Materials Project"}, "ground_state": {"method": "r²SCAN+rVV10", "program": "dft", "energy_above_hull_meV_per_atom": 16, "band_gap_eV": 0.76, "magnetic_order": "ferromagnetic", "kind_of_order_is_decided_in_this_method": false}, "notes_on_the_results": {"notes": ["Both edges belong to the majority spin.", "The remaining notes are on the crystal's structure and ground state.", "Another structure of this formula, one built by analogy with a form of DySCl, in space group P2_1/c, lies 6 meV per atom below the crystal.", "The magnetic order is undecided, since the lowest states are too close to rank with confidence."]}, "run_times": {"this_property": ["HSE06 single point with band energies, with its SCF unconverged (24 atoms, 18 k-points, bands at 6 k-points, spin-polarised): 3.5 min on 32 vCPUs (Intel Xeon).", "HSE06 single point with band energies (24 atoms, 18 k-points, bands at 6 k-points, spin-polarised): 72 min on 32 vCPUs (Intel Xeon).", "Together these used 40 vCPU-hours."]}}